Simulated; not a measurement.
{"formula": "BaPt2S3", "space_group": "P4_12_12", "property": "point defect", "of": {"defect": "Nd on Pt's site"}, "method": {"name": "r²SCAN supercell at one k-point, searched from several starting structures in PBEsol, corrected for its size, and set against HSE06's band edges, with the 4f electrons of Nd held in the core, as many as Nd³⁺ has", "program": "VASP 6.6.1, with our DFT code for the band edges and the permittivity, and pydefect 0.10.1 for the correction", "known_error": "This sort of defect wasn't checked systematically, but donors' levels deeper than 0.1 eV were 0.4 eV from measured ones on average, and anion vacancies' 0.6 eV; any level at which the 4f shell of Nd gains or loses an electron is missing, and so is any charge that needs one; formation energies were 0.5 eV off for Schottky and Frenkel pairs, nearly all in halides, and a like calculation of neutral oxygen vacancies was 0.8 eV off."}, "notes": ["Charges from +1 to −1 were calculated, in a supercell of 48 atoms whose images lie 9.6 Å apart. There, at one mean-value k-point, away from Γ, VASP relaxed ten defect structures with PBEsol, and then, with r²SCAN, the best at each charge that the defect held. A relaxation stops, often at its first step in the second functional, once it is predicted to gain under 4 meV more in the first or 8 meV in the second, and that gain is counted. One that runs out of steps may have up to 50 meV left. The size correction (after Kumagai and Oba) uses a static permittivity of 13.5 to 17.0 by axis.", "The band edges are HSE06's, by our DFT code, 2.1 eV apart. Aligned by the mean electrostatic potential, HSE06's valence-band top lies 0.52 eV below r²SCAN's, and its conduction-band bottom 0.34 eV above r²SCAN's, whose gap is 1.21 eV with the supercell's settings. These values leave out spin–orbit coupling, which narrows the ground state's gap by 0.02 eV. Unless it is said below, a deep level stays put while those edges move, so its depth changes by that edge's shift.", "Only the nearest neighbours are listed, so longer bonds may be left out.", "The remaining notes are on the crystal's structure and ground state.", "The gap in r²SCAN is typically 20 to 30% too narrow, by our tests."], "caution": "Some of these results are doubtful; see the notes after them.", "structure": {"cell": {"a": 6.815, "c": 12.387}, "sites": [["Ba", "4a", 0.1768, 0.1768, 0], ["Pt", "8b", 0.0062, 0.25, 0.3749], ["S", "4a", 0.7444, 0.7444, 0], ["S", "8b", 0.165, 0.256, 0.7461]], "relaxed_in": "r²SCAN", "starting_structure": "a measured one from the Crystallography Open Database"}, "values": {"stable_charges": null, "transition_levels": null, "formation_energy_with_fermi_level_at_valence_band_top_eV": null, "formation_energy_with_fermi_level_in_mid_gap_eV": null}, "ground_state": {"method": "r²SCAN", "program": "our DFT code", "energy_above_hull_meV_per_atom": 0, "magnetic_order": "none"}, "notes_on_the_results": {"notes": ["The defect's levels aren't settled, since at a charge of −1 the whole cell rearranged. Started from the same rearrangement, the perfect supercell gains nothing that matters in PBEsol, so the rearrangement is the defect's own, and reaches too far for this cell.", "The study goes on without counting those runs of the defect, so none of the numbers below is settled. That leaves no calculated state at a charge of −1, though one there may be stable. It may lie far lower, so any formation energy below may be far too high, and any charge beyond those that were calculated is a guess. As the Fermi level rises through the gap, the defect's charge goes from +1 to 0. (+1/0) is shallow: no deeper state of its electron was found, and a hydrogen-like model with a calculated band mass of 0.97 free-electron masses binds it by roughly 0.053 eV.", "At a charge of +1, it has 5 S at 2.70 to 2.86 Å, where Pt had 4 S at 2.30 to 2.35 Å, and lies 1.1 Å off the site, and one Ba atom has moved 0.7 Å away from the defect's site.", "Formation energy, not settled: 2.13 eV with the Fermi level in mid-gap (1.09 eV at the valence-band top and 3.11 eV at the conduction-band bottom), under the conditions of growth that favour the defect most, with chemical potentials, counted from the elements at 0 K, of −4.50 eV for Nd and −0.03 eV for Pt, in equilibrium with solid BaS from the Materials Project, solid NdPt₅ from the Materials Project and solid BaNd₂S₄ from the Materials Project.", "At a charge of +1 and −1 at least one starting structure didn't settle, or rearranged the whole cell, and is left out. The 4f electrons of Nd are held in the core, so any band edge, level or trapping that they would bring is left out. This method can miss carriers that trap themselves on low-spin Co in its oxides, so it may miss one on Pt here, and a shallow level may in truth be deep. At a charge of −1 the extra electrons spread widely from each of the search's usual starting structures that settled in PBEsol, whose conduction band lies too low. So four distorted starting structures were relaxed again at a k-point where that band lies 0.19 eV higher. None gave a settled structure with those electrons localised in the gap. A DX centre isn't ruled out.", "Another form of this crystal is 4 meV per atom lower, so this one may be unstable to a distortion that this supercell can't hold."]}, "run_times": {"this_property": ["Our DFT code, r²SCAN single point (24 atoms, 16 k-points): 16 s on 4 vCPUs (AMD EPYC).", "Our DFT code, HSE06 single point with band energies (24 atoms, 32 k-points, bands at 3 k-points): 3.0 min on 32 vCPUs (AMD EPYC).", "Our DFT code, r²SCAN single point with band energies (24 atoms, 75 k-points, bands at 4 k-points): 16 s on 16 vCPUs (AMD EPYC).", "Our DFT code, r²SCAN DFPT Γ-point phonons, permittivity and Born charges with their ground state (24 atoms, 36 k-points, further k-points of its own for the field's response): 3.7 min on 16 vCPUs (AMD EPYC).", "pydefect, finite-size charge corrections, 9 runs: 3 s each on 4 vCPUs (AMD EPYC), summing to 27 s.", "Its runs, timed or not, include those on the perfect crystal, and any on an element, but not those behind its hull of competing phases."]}}